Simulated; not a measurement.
{"formula": "AgGaSe2", "space_group": "I-42d", "property": "refractive index and optical absorption", "method": {"name": "r²SCAN+rVV10 by independent particles, moved to HSE06's gap, without excitons, local fields, phonons or spin–orbit coupling", "program": "dft", "known_error": "In our tests on 54 crystals with direct gaps over 1.2 eV, it missed the refractive index measured below the gap by 3% on average, while Abbe numbers were about a quarter too high, and absorption near the edge was often only half the measured."}, "notes": ["The onsets share the error of HSE06's gap. In our tests on 80 compounds of Cu or Ag, HSE06 missed the measured gap by 0.35 eV on average, and was usually too narrow.", "The remaining notes are on the crystal's structure and ground state.", "r²SCAN+rVV10 puts Cu's and Ag's filled d levels too high, so such a compound's gap is typically 0.6 to 1.1 eV too narrow, and can close."], "caution": "Some of these results are doubtful; see the notes after them.", "structure": {"cell": {"a": 5.989, "c": 10.916}, "sites": [["Ag", "4a", 0, 0, 0], ["Ga", "4b", 0, 0, 0.5], ["Se", "8d", 0.2813, 0.25, 0.125]], "relaxed_in": "r²SCAN+rVV10", "starting_structure": "a calculated one from the Open Quantum Materials Database"}, "values": {"refractive_index_at_long_wavelengths": 2.69, "electronic_permittivity": 7.22, "refractive_index_at_589_nm": 2.97, "refractive_index_at_589_nm_by_polarisation": {"across c": 3.02, "along c": 2.88}, "birefringence_at_long_wavelengths": 0.043, "birefringence_at_589_nm": 0.142, "abbe_number": null, "onset_of_direct_absorption_at_1_per_μm_eV": 1.59, "onset_above_band_gap_eV": 0.15, "onset_of_direct_absorption_at_10_per_μm_eV": 2.77, "direct_absorption_at_589_nm_per_μm": 4.9, "efficiency_of_an_ideal_solar_cell_0.5_μm_thick_by_direct_absorption_percent": 28.1}, "measured": ["The measured refractive index is 2.684, for light of 1,045 nm polarised along c (quoted by Sun et al., Molecules, 2023).", "The measured refractive index is 2.704, for light of 1,045 nm polarised in the basal plane (quoted by Sun et al., Molecules, 2023).", "An index that is measured with visible or near-infrared light lies above its long-wavelength limit, and the more so the nearer the light is to the gap.", "Measured: electronic permittivity 6.8 (298 K).", "Measured: refractive index 2.8 (chalcopyrite).", "Measured: refractive index 2.5939 (single crystal, at 10000 nm, in the basal plane).", "Measured: refractive index 2.558 (chalcopyrite, single crystal, at 10600 nm, along c).", "Measured: refractive index 2.57 (chalcopyrite).", "Measured: refractive index 2.701 (at 1064 nm, in the basal plane, 298 K).", "Measured: refractive index 2.58 (single crystal, at 5300 nm, along c, 293 K).", "Measured: refractive index 2.61 (single crystal, at 5300 nm, in the basal plane, 293 K).", "Measured: refractive index 2.586 (single crystal, along c, long-wavelength electronic limit n_inf, extrapolated).", "Measured: size of the birefringence 0.033 (single crystal, negative (ne < no))."], "ground_state": {"method": "r²SCAN+rVV10", "program": "dft", "energy_above_hull_meV_per_atom": 0, "magnetic_order": "none"}, "notes_on_the_results": {"notes": ["Every transition is moved up by 0.59 eV, which makes the least direct gap 1.44 eV, as in HSE06. That is also its band gap.", "The transition across r²SCAN+rVV10's least direct gap, at Γ, is allowed: its Kane energy 2|p|²/m is 2.8 eV, as a mean over polarisations (0.00 across c and 8.3 along c).", "Some polarisation reaches 1 per μm at 1.46 eV, and at 1.73 eV all of them do, a spread of 0.27 eV. By axis, it is first reached at 1.73 eV across c and 1.46 eV along c.", "Up to 8 eV, the mean ε₂, smoothed, has peaks of 6.6 at 3.4 eV, 6.5 at 4.1 eV, 9.4 at 5.7 eV and 8.5 at 7.3 eV.", "Light of 589 nm lies above the direct gap, so the index there is the real part of a complex one, which we haven't tested and which can change fast with the wavelength. The mean index rises by 0.0823 from 656 to 486 nm, for an Abbe number of 24.0, which doesn't count, since the crystal absorbs at or near those wavelengths.", "Sunlight (AM1.5G) offers 31.3 mA/cm² above the band gap of 1.44 eV, of which a film 500 nm thick on a mirror, with no reflection at its front, absorbs 26.8. With only the radiative loss of a perfect absorber with that gap, a film's efficiency would be 28.1%.", "The remaining notes are on the crystal's structure and ground state.", "The crystal's relaxation began in space group Cc with 8 atoms in the primitive cell, and ended within 0.03 Å of the higher symmetry of space group I-42d.", "An estimate puts this formula's other structure higher. It rests on a stored DFT result in the DFT code's r²SCAN+rVV10."]}, "run_times": {"this_property": ["HSE06 single point with band energies (8 atoms, 75 k-points, bands at 3 k-points): 67 s on 16 vCPUs (AMD EPYC).", "r²SCAN+rVV10 single point with independent-particle optics, 2 runs (8 atoms, 180 k-points): 49 s (1 k-point for the optics, 13 empty bands) and 11 min (37 empty bands) on 4 vCPUs (Intel Xeon).", "Together these used 64 vCPU-minutes."]}}